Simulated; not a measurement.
{"formula": "Mn2PtO6", "space_group": "P321", "property": "Bader charges", "method": {"name": "r²SCAN+U (U = 1.7 eV on Mn), with Bader's analysis of the density", "program": "our DFT code", "known_error": "In our tests on over 100 crystals, our DFT code's and VASP's mean charges of an element differed by 0.01 e in the median, and by about 0.3 e at most, in perchlorates, where our DFT code's match a calculation with all the electrons."}, "notes": ["A Bader charge is not an oxidation state: in a salt it's usually smaller, and in an alloy it also counts how the atoms share the space.", "Our own script averages the atoms' charges, and gives any maximum of the density on a bond between two like atoms of a non-metal or metalloid to those atoms.", "The values leave out spin–orbit coupling.", "The remaining notes are on the crystal's structure and ground state.", "In our tests on oxides, the gap in r²SCAN with a U missed measured ones by 0.5 eV on average, and was about as often too wide as too narrow.", "r²SCAN+U can choose the wrong magnetic order, or give one to a crystal that really has none."], "structure": {"cell": {"a": 8.405, "c": 4.26}, "sites": [["Mn", "3e", 0.3487, 0, 0], ["Mn", "3f", 0.6822, 0, 0.5], ["Pt", "1a", 0, 0, 0], ["Pt", "2d", "1/3", "2/3", 0.492], ["O", "6g", 0.1064, 0.231, 0.2404], ["O", "6g", 0.1029, 0.5662, 0.2469], ["O", "6g", 0.2198, 0.7836, 0.738]], "relaxed_in": "r²SCAN+U (U = 1.7 eV on Mn)", "starting_structure": "a calculated one from the Alexandria database"}, "values": {"mean_charges_e": {"Mn": 2.03, "Pt": 1.74, "O": -0.97}, "mean_basin_volumes_Å3": {"Mn": 6.8, "Pt": 11.7, "O": 10.3}}, "ground_state": {"method": "r²SCAN+U", "program": "our DFT code", "energy_above_hull_meV_per_atom": 69, "magnetic_order": "ferrimagnetic"}, "notes_on_the_results": {"notes": ["The remaining notes are on the crystal's structure and ground state.", "Its opposed Mn moments are equal, as in an antiferromagnet, and it counts as ferrimagnetic only because no symmetry relates their sites."]}, "run_times": {"this_property": ["Our DFT code, r²SCAN+U single point with Bader charges (27 atoms, 360 k-points, spin-polarised): 88 s on 16 vCPUs (AMD EPYC)."]}}